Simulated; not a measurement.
{"formula": "Sr2Nb2O7", "space_group": "Cmcm", "property": "point defect", "of": {"defect": "O vacancy", "site": ["O", "8f", 0, 0.2072, 0.0117]}, "method": {"name": "r²SCAN supercell at one k-point, searched from several starting structures in PBEsol, corrected for its size, and set against HSE06's band edges", "program": "VASP 6.6.1, with our DFT code for the band edges and the permittivity, and pydefect 0.10.1 for the correction", "known_error": "Seven anion vacancies' levels were 0.6 eV from measured ones on average; formation energies were 0.5 eV off for Schottky and Frenkel pairs, nearly all in halides, and a like calculation of neutral oxygen vacancies was 0.8 eV off."}, "notes": ["The remaining notes are on the crystal's structure and ground state.", "The gap in r²SCAN is typically 20 to 30% too narrow, by our tests."], "caution": "Some of these results are doubtful; see the notes after them.", "structure": {"cell": {"a": 3.968, "b": 27.192, "c": 5.706}, "sites": [["Sr", "4c", 0, 0.2881, 0.25], ["Sr", "4c", 0, 0.5528, 0.25], ["Nb", "4c", 0, 0.1608, 0.25], ["Nb", "4c", 0, 0.9444, 0.25], ["O", "4a", 0, 0, 0], ["O", "4c", 0, 0.4528, 0.25], ["O", "4c", 0, 0.6504, 0.25], ["O", "8f", 0, 0.0997, 0.0071], ["O", "8f", 0, 0.2072, 0.0117]], "relaxed_in": "r²SCAN", "starting_structure": "a guess, made by putting other elements into another crystal's structure, and relaxing or resizing it with learned potentials"}, "values": {"stable_charges": null, "transition_levels": null, "formation_energy_with_fermi_level_at_valence_band_top_eV": null, "formation_energy_with_fermi_level_in_mid_gap_eV": null}, "ground_state": {"method": "r²SCAN", "program": "our DFT code", "energy_above_hull_meV_per_atom": 6, "magnetic_order": "none"}, "notes_on_the_results": {"notes": ["By its imaginary polar vibration the perfect crystal would distort at 0 K, and these numbers are for the undistorted form.", "Charges from +2 to 0 were calculated, in a supercell of 88 atoms whose images lie 9.8 Å apart. There, at one mean-value k-point, away from Γ, VASP relaxed six defect structures with PBEsol, and then, with r²SCAN, the best at each charge that the defect held. A relaxation stops, often at its first step in the second functional, once it is predicted to gain under 4 meV more in the first or 8 meV in the second, and that gain is counted. One that runs out of steps may have up to 50 meV left. The size correction (after Kumagai and Oba) uses a static permittivity taken as 23 to over 200 by axis. In our DFT code's perturbation theory with r²SCAN a polar vibration is imaginary, at 61i cm⁻¹, so the crystal has no static permittivity of its own, and that vibration is taken as real and very soft. Of three sites it is on the one that is lowest at a charge of +2, by 0.46 and 0.55 eV in PBEsol. Its other charges were started only there, and on another site its levels may differ. Of the five sites that O has, only three were calculated.", "The band edges are HSE06's, by our DFT code, 3.8 eV apart. Aligned by the mean electrostatic potential, HSE06's valence-band top lies 0.74 eV below r²SCAN's, and its conduction-band bottom 0.29 eV above r²SCAN's, whose gap is 2.79 eV with the supercell's settings. Unless it is said below, a deep level stays put while those edges move, so its depth changes by that edge's shift.", "The defect's levels aren't settled, since at a charge of 0 the whole cell rearranged. Started from the same rearrangement, the perfect supercell falls by 0.63 eV in PBEsol, so at the search's rough settings the crystal itself isn't stable.", "The study goes on without counting those runs of the defect, so none of the numbers below is settled. That leaves no calculated state at a charge of 0, though one there may be stable. It may lie far lower, so any formation energy below may be far too high, and any charge beyond those that were calculated is a guess. Started from the distortion around one of the defect's states, the perfect supercell falls by 0.62 eV in PBEsol, and each state's energy may hold a gain of that kind. As the Fermi level rises through the gap, the defect's charge goes from +2 to +1, then 0. (+2/+1) lies 3.53 eV above the valence-band top and 0.28 eV below the conduction-band bottom: its electron traps itself on a single Nb (one with 6 O neighbours). That comes from the closed shell's own orbital, counted from the band edge, which avoids the self-interaction that spreads such a carrier. This level moves with that edge, so HSE06's shift is no part of its depth. (+1/0) isn't settled: at a charge of 0, a state that holds its electron may be missing. It isn't known whether the defect can turn negative.", "At a charge of +2, its nearest Nb (at first 1.85 Å away) moves about 0.35 Å outwards. At a charge of +1 the defect has the trapped electron. 57% of its orbital is on one Nb, with 14% in all on two more Nb nearby. The first Nb's 6 bonds to O, of 1.94 to 2.15 Å, change by between −0.02 and +0.12 Å.", "Formation energy, not settled: −2.66 eV with the Fermi level in mid-gap (−6.47 eV at the valence-band top and 0.87 eV or less at the conduction-band bottom), under the conditions of growth that favour the defect most, with a chemical potential, counted from the element at 0 K, of −3.77 eV for O, in equilibrium with solid Sr₅Nb₅O₁₇ from the Materials Project. Under the conditions that favour it least, it costs 2.67 eV more. Where the energy is below zero, the defect would form until it had moved the Fermi level.", "At a charge of +1 the defect can capture a hole from the valence-band top, which frees 3.53 eV. Its luminescence isn't settled, since its levels aren't, so these numbers are only for information. The atoms then move, by 3.6 amu^½ Å in mass-weighted distance, and give 0.65 eV to phonons, so the emission peaks at 2.88 eV. Of that relaxation, 0.33 eV is the correction for the cell's size, mostly for the ions' polarisation beyond it. The motion and its forces are only those within the cell. By the forces that set off that motion, the phonons' mean energy is 88 meV, and so the Huang–Rhys factor is 7.4. That makes the band 0.56 eV wide at half its height in the cold, and 0.58 eV at 300 K. The two states' parabolas cross 3.2 eV up, which is the classical barrier to capture without light. Any error in HSE06's gap passes into these energies.", "At a charge of 0 at least one starting structure didn't settle, or rearranged the whole cell, and is left out.", "The remaining notes are on the crystal's structure and ground state.", "The crystal lies 6 meV per atom above another structure of this formula, in space group Pna2_1."]}, "run_times": {"this_property": ["Our DFT code, r²SCAN single point (22 atoms, 40 k-points): 19 s on 4 vCPUs (Intel Xeon).", "Our DFT code, HSE06 single point with band energies (22 atoms, 48 k-points, bands at 3 k-points): 3.0 min on 16 vCPUs (Intel Xeon).", "Our DFT code, r²SCAN single point with band energies (22 atoms, 100 k-points, bands at 4 k-points): 27 s on 4 vCPUs (Intel Xeon).", "Our DFT code, r²SCAN DFPT Γ-point phonons, permittivity and Born charges with their ground state (22 atoms, 60 k-points, further k-points of its own for the field's response): 72 s on 16 vCPUs (AMD EPYC).", "pydefect, finite-size charge corrections, 9 runs: 3 to 11 s each on 4 vCPUs, summing to 43 s.", "Its runs, timed or not, include those on the perfect crystal, and any on an element, but not those behind its hull of competing phases."]}}